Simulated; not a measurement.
{"formula": "Ni2P", "space_group": "P-62m", "property": "surface energy and work function", "of": {"face": "(1 0 -1 0)", "termination": "Ni, with P at 0.34 Å, Ni at 0.71 Å and Ni2P at 2.02 Å beneath it as cut"}, "method": {"name": "r²SCAN on a slab", "program": "dft", "known_error": "In our r²SCAN tests, work functions were 0.2 eV too low on average and up to 0.7 (37 faces of 16 crystals), and five elements' mean surface energies within 21% of measurement; compounds' are untested."}, "notes": ["The slab has no spin, so any moment that Ni would take up at the face is left out.", "The surface stress is rough: in our test on one face of a metal, it went from 0.8 to 1.9 N/m with the mesh and the thickness.", "The cut breaks 30.8 Ni–P (2.19 to 2.44 Å) and 20.5 Ni–Ni (2.59 Å) bonds per nm², for the two new faces together.", "The slab is bare and stoichiometric. A learned potential (PET-OMat) chose its cut and starting positions, from which r²SCAN relaxed it. A reconstruction may have been missed, and no other thickness was tried.", "The remaining notes are on the crystal's structure and ground state.", "A real form can lie above another if it is made at high pressure or temperature. DFT can also misrank two forms, as r²SCAN puts rutile above anatase, and hcp Co above bcc."], "values": {"surface_energy_J_per_m2": 1.31, "work_function_eV": 5.03, "tensile_surface_stress_averaged_over_directions_N_per_m": 2.1, "outer_atoms_move_out_from_slab_middle_A": {"Ni": -0.29}}, "structure": {"cell": {"a": 5.809, "c": 3.353}, "sites": [["Ni", "3f", 0.4009, 0, 0], ["Ni", "3g", 0.7412, 0, 0.5], ["P", "1a", 0, 0, 0], ["P", "2d", "1/3", "2/3", 0.5]], "relaxed_in": "r²SCAN", "starting_structure": "a measured one from the Crystallography Open Database", "slab": {"atoms": 27, "thickness_A": 15.1, "surface_cell": {"a": 3.35, "b": 5.81, "gamma": 90.0}}}, "ground_state": {"method": "r²SCAN", "program": "dft", "energy_above_hull_meV_per_atom": 33, "magnetic_order": "none"}, "notes_on_the_results": {"notes": ["The remaining notes are on the crystal's structure and ground state.", "The crystal lies 33 meV per atom above another structure of this formula, one from Alexandria in space group Fm-3m."]}, "run_times": {"this_property": ["The learned potential PET-OMat, first guess at the structure, which DFT may not use (9 atoms): 8 s on 4 vCPUs (AMD EPYC).", "The learned potential PET-OMat, screening and relaxations of candidate slabs, 3 runs (at most 112 atoms): from 33 s (1 face) to 6.5 min (12 faces) on 16 vCPUs (AMD EPYC), summing to 8.2 min.", "r²SCAN relaxation in a fixed cell, 3 runs (cell with vacuum): from 29 s (36 atoms, 49 k-points, 4 steps) to 67 s (45 atoms, 36 k-points, 5 steps) on 16 vCPUs (AMD EPYC), summing to 2.5 min.", "r²SCAN single point, 3 runs (cell with vacuum): from 30 s (36 atoms, 100 k-points) to 79 s (45 atoms, 81 k-points) on 16 vCPUs (AMD EPYC), summing to 2.6 min.", "r²SCAN single point, 3 runs (9 atoms): from 22 s (2,000 k-points) to 2.3 min (2,430 k-points) on 4 vCPUs (AMD EPYC), summing to 4.2 min.", "Together these used 3.8 vCPU-hours.", "These runs were for 3 cuts of its faces together."]}}